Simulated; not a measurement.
{"reaction": "[WO(O₂)₂(OH)(H₂O)]⁻ + H₂O₂ ⇌ [WO(HO₂)(O₂)₂(H₂O)]⁻ + H₂O", "what": "Exchange of hydroxide, oxide or water for H₂O₂, to give W(VI) with 3 × peroxide, at a net charge of −1", "ligand": {"name": "peroxide", "as_a_neutral_molecule": "H₂O₂", "SMILES_without_its_movable_protons,_and_with_its_donors_numbered": "[O-:1][O-:2]"}, "about": "An equilibrium in water at 25 °C and infinite dilution, of the sort that decides what wet etches, cleans and polishes dissolve and keep in solution. A complex here has one central atom, and is given in its lowest form found, with whatever number of bound waters that has. Ions and ligands are crossed to fill series, so many of these species would really precipitate, polymerise or react further, or form too slowly to be seen, and none of that is considered.", "series": ["Exchange of hydroxide, oxide or water for H₂O₂, to give M(VI) with 3 × peroxide, at a net charge of −1", "Exchange of hydroxide, oxide or water for L, with a charge of 0, to give W(VI) with 3 × L, at a net charge of −1", "Exchange of hydroxide, oxide or water for H₂O₂, to give W(VI) with n × peroxide, at a net charge of −1", "Exchange of hydroxide, oxide or water for H₂O₂, to give W(VI) with 3 × peroxide, at a net charge of q"], "method": {"solvent": "There are two models of the water, both inside a continuum. The fuller one gives each solute 12 explicit outer waters, beyond any that are bound to its centre. The other has no outer waters. The continuum has no hydrogen bonds, and hydrates small or highly charged ions too weakly, so without outer waters a reaction that neutralises charge is often too favourable by many powers of ten.", "structures": "The learned potential OrbMol-v2, with a cheap continuum and corrections from DFT, searched the number of bound waters, the donors, the protons' places, the shape and the conformation. The lowest forms were then relaxed in B3LYP-D4 by PySCF, in C-PCM water with SMD's radii, with def2-SVP on H to F, def2-TZVP on heavier atoms (less the main groups' f functions), and diffuse functions on N, chalcogens and halogens. They were ranked by their free energy in ωB97M-V, the main method, less 8 kJ/mol for each bound water, which is our estimate of its gain from outer waters. The lowest was given outer waters, as were any close second and any likely form with one or two more bound waters, which may last only among outer ones. The lowest of those was then taken, by that method and the potential's vibrations, or by DFT's own where those were in doubt. It's used in every method. The model with no outer waters uses the form from which that cluster was begun, which needn't be its own lowest. Except under its clusters, a species is described below as it is with no outer waters.", "outer_waters": "The learned potential searched about 250 arrangements of the outer waters on that form, and B3LYP-D4 relaxed the whole of the likeliest cluster in which the solute keeps its protons and ligands. Its vibrations are from one-sided differences of DFT's forces, less the potential's estimate of their anharmonic error. A solute X has the chemical potential of X(H₂O)₁₂, less that of (H₂O)₁₂ at a twelfth of the liquid's concentration. One minimum so stands for the liquid's many arrangements. Bound waters may come off as it relaxes, which leaves more than 12 outer ones, and those further ones are subtracted at water's own chemical potential. The solute's conformation isn't searched again among the waters, so it may keep an inner hydrogen bond that they would really open. A free ligand, or an ion with only water's ligands, usually has the mean of two or three independent searches. Any CCSD(T) value with outer waters is ωB97M-V's, plus what CCSD(T) changes in the reaction without them, in which each proton is for this counted as H₃O⁺ less H₂O. There is none if a species has another form among the waters.", "free_energies": "All methods share the terms for nuclear motion: a rigid rotor with B3LYP-D4's unscaled harmonic vibrations, from differences of its forces, with Grimme's free-rotor entropy for modes under about 100 cm⁻¹. Small imaginary wavenumbers, which waters' nearly free turns often give, count as real. The terms include the spin's multiplicity and the symmetry number, which for a complex and its clusters is that of its donors on the nearest ideal polyhedron, halved if it's chiral and its ligand isn't. A linear complex has the whole molecule's, if that is larger. Other forms, conformers and orbital degeneracy aren't counted. Solutes are at 1 mol/L, and water is the pure liquid.", "stand_ins": "So it searched again, with a closed-shell element standing in for the centre, for the forms and outer waters of [WO(O₂)₂(OH)(H₂O)]⁻, and for the forms and outer waters of [WO(HO₂)(O₂)₂(H₂O)]⁻. DFT relaxed both results with the real element, and the second was taken if it was clearly lower or a new form.", "energies": "Final energies are single points by PySCF, in the def2-TZVPD basis with density fitting, in SMD's continuum of water at 25 °C, with SMD18's radii for Br and I and at least 2 Å for each metal. Elements past Kr have def2's scalar-relativistic core potentials, and there is no other relativity, no spin–orbit coupling and no counterpoise correction. The second continuum is C-PCM, with 1.2 times the van der Waals radii (1.32 Å for H, and at least 2.4 Å for metals) and no surface tensions. The values in a vacuum are on the same structures. There most ions with two or more negative charges don't bind their last electrons, which only the basis holds in. CCSD(T) is a composite estimate of its basis limit in a vacuum, with ωB97M-V's solvation energy added: Hartree–Fock in quadruple zeta, MP2's correlation extrapolated from triple and quadruple zeta (both by PySCF), and Psi4's DLPNO-CCSD(T) less its local MP2 in triple zeta, with its normal cut-offs, but for a tight one on pairs and looser ones on triples. The bases are jun-cc-pV(n+d)Z for H, B to F and Al to Cl, cc-pwCVnZ for the d block, and aug-cc-pwCVnZ less its highest diffuse shell for the heavier p block, with core potentials from Cu on. The d block's outer cores and the heavier p block's d shells are correlated, and other cores are frozen. On 14 small reactions of ours, the local approximation was 0.014 eV (0.6% of their mean size) from canonical CCSD(T) on average, and at most 0.04 eV (3%), and bound every complex a little too weakly. The local approximation can err more for a metal's oxo ions than for other species. On seven such reactions it was within 0.04 eV of canonical CCSD(T) for four, and off by 1.0, 2.2 and 2.3 powers of ten for the rest, the last being for HMnO₄'s pKa with no outer waters, which it puts at −2.0 against the canonical −4.3 (about 50% off).", "water": "With outer waters, a water molecule's chemical potential is the step from (H₂O)₁₂ to (H₂O)₁₃, by the means of about 16 searches of each. Without them, it's that of one molecule in the continuum, at 55.34 mol/L.", "properties": "Charges, spins and Wiberg's bond orders are of ωB97M-V's orbitals in SMD, in intrinsic atomic orbitals that are built on the free atoms' Hartree–Fock orbitals. The frontier levels are that calculation's too, where the lowest empty one is often a diffuse state, and the dipole is about the centre of mass.", "tests": "Of 464 species that were searched again with twice the starts, 13 came out over 14 kJ/mol lower with outer waters, which is 2.5 powers of ten in a constant, and 13 as much higher. The largest fall was 25 kJ/mol. Of 925 searches of outer waters on ions that had several, 1 ended over 25 kJ/mol above their middle one, or the lower of two. Such a stray is left out, but wouldn't be noticed in a complex with a ligand, which nearly always has only one. In 189 reactions with no outer waters, ωB97M-V/def2-QZVPPD was 2.9 kJ/mol from the main method on average (4.2% of their free energies' mean size). In 189 reactions with no outer waters, ωB97M-V by Psi4 was 0.9 kJ/mol from the main method on average (1.3% of their free energies' mean size).", "runs": "The runs below include those on rival forms, whose warnings needn't apply to the forms that are used."}, "doubts": ["Some of these results are doubtful; see the notes after them."], "results": [{"model": "with 12 outer waters", "equation": "[WO(O₂)₂(OH)(H₂O)]⁻ + H₂O₂ ⇌ [WO(HO₂)(O₂)₂(H₂O)]⁻ + H₂O", "known_error": "We found too few measured constants of this sort to check it. As a rough guide, this is the check of our binding constants. Against 553 binding constants that were measured, or follow from measured constants, ωB97M-V's values with 12 outer waters were 2.5 powers of ten off on average (50% of their mean size), with a mean error of +1.8.", "scatter": "Independent searches of one solute's outer waters scatter by about 6 kJ/mol, which here is a standard deviation of about 1.5 in the value.", "log₁₀ K of exchange": {"ωB97M-V": -1.9, "PBE0-D3(BJ)": -0.8, "r²SCAN-D4": -1.0, "CCSD(T)": -1.5}, "agreement": "The 4 methods agree in sign, and span 1.1, or 58% of ωB97M-V's value. They share the structures and the model of the water, whose errors aren't in that spread."}, {"model": "with no outer waters", "equation": "[WO(O₂)₂(OH)(H₂O)]⁻ + H₂O₂ ⇌ [WO(HO₂)(O₂)₂(H₂O)]⁻ + H₂O", "known_error": "We found too few measured constants of this sort to check it. As a rough guide, this is the check of our binding constants. Against 553 binding constants that were measured, or follow from measured constants, ωB97M-V's values with no outer waters were 9.3 powers of ten off on average (185% of their mean size), with a mean error of +9.3.", "log₁₀ K of exchange": {"ωB97M-V": -1.2, "PBE0-D3(BJ)": -1.2, "r²SCAN-D4": -0.1, "LC-ωPBE-D3(BJ)": -1.7, "CCSD(T)": -0.9}, "agreement": "The 5 methods agree in sign, and span 1.6, or 133% of ωB97M-V's value. They share the structures and the model of the water, whose errors aren't in that spread.", "in_another_continuum": {"ωB97M-V in C-PCM": -0.8}}], "free_energy's_parts_kJ_per_mol": {"ωB97M-V energy in a vacuum": -9.7, "ωB97M-V SMD solvation": 5.3, "B3LYP-D4 nuclear motion, with spin and symmetry": 11.5, "total with no outer waters": 7.1, "ωB97M-V change to the model with outer waters": 3.6, "total with 12 outer waters": 10.7}, "species": [{"species": "[WO(O₂)₂(OH)(H₂O)]⁻", "spin": "singlet", "coordination_number": 7, "shape": "distorted pentagonal bipyramidal", "opposite_each_other": ["H₂O and O", "O of O₂ and O of O₂"], "bonds_to_the_centre": [{"donor": "O of O₂", "B3LYP-D4_lengths_Å": [1.963, 1.963, 1.972, 1.976], "ωB97M-V_bond_orders": [0.67, 0.68, 0.66, 0.65]}, {"donor": "O", "B3LYP-D4_lengths_Å": [1.723], "ωB97M-V_bond_orders": [1.72]}, {"donor": "OH", "B3LYP-D4_lengths_Å": [1.965], "ωB97M-V_bond_orders": [0.69]}, {"donor": "H₂O", "B3LYP-D4_lengths_Å": [2.478], "ωB97M-V_bond_orders": [0.15]}], "ωB97M-V_charges_e": {"W": 2.06, "O₂, on average": -0.99, "OH": -0.48, "H₂O": 0.1, "O": -0.69}, "most_positive_proton": {"on": "O", "ωB97M-V_charge_e": 0.426, "B3LYP-D4_bond_length_Å": 0.971}, "ωB97M-V_levels_eV": {"highest filled": -9.54, "lowest empty": 0.893}, "ωB97M-V_dipole_D": 7.0, "ωB97M-V_SMD_solvation_energy_kJ_per_mol": -300.2, "CCSD_T1_diagnostic": 0.0213, "B3LYP-D4_zero_point_energy_kJ_per_mol": 136.7, "symmetry_number": 1, "searched": {"relaxations by the learned potential": 1056, "constitutions ranked by DFT": 130, "forms that DFT began to relax": 29}, "other_forms": [{"form": "[WO(O₂)₂(OH)]⁻", "spin": "singlet", "shape": "pentagonal pyramidal", "donors": {"O of O₂": 4, "OH": 1, "O": 1}, "free_energy_above_it_with_no_outer_waters_kJ_per_mol": {"ωB97M-V": 1.4, "PBE0-D3(BJ)": -7.0, "r²SCAN-D4": 1.3, "LC-ωPBE-D3(BJ)": -4.1}}], "its_clusters_with_outer_waters": [{"hydrogen_bonds_given_to_the_outer_waters": 3, "hydrogen_bonds_taken_from_them": 8, "ωB97M-V_charge_on_them_e": -0.21, "B3LYP-D4_bonds_to_the_centre_Å": {"O of O₂": [1.975, 1.977, 1.982, 2.0], "O": [1.717], "OH": [1.963], "H₂O": [2.332]}, "ωB97M-V_chemical_potential_less_that_with_no_outer_waters_kJ_per_mol": 4.7}]}, {"species": "H₂O₂", "spin": "singlet", "the_ligands'_movable_protons_are_on": {"O": 2}, "most_positive_proton": {"on": "O", "ωB97M-V_charge_e": 0.427, "B3LYP-D4_bond_length_Å": 0.975}, "ωB97M-V_most_negative_donor's_charge_e": -0.43, "ωB97M-V_levels_eV": {"highest filled": -11.226, "lowest empty": 1.436}, "ωB97M-V_dipole_D": 2.77, "ωB97M-V_SMD_solvation_energy_kJ_per_mol": -37.8, "CCSD_T1_diagnostic": 0.012, "B3LYP-D4_zero_point_energy_kJ_per_mol": 68.7, "symmetry_number": 2, "searched": {"relaxations by the learned potential": 88, "constitutions ranked by DFT": 1, "forms that DFT began to relax": 1}, "its_clusters_with_outer_waters": [{"hydrogen_bonds_given_to_the_outer_waters": 2, "hydrogen_bonds_taken_from_them": 3, "ωB97M-V_charge_on_them_e": 0.06, "ωB97M-V_chemical_potential_less_that_with_no_outer_waters_kJ_per_mol": 17.4}, {"hydrogen_bonds_given_to_the_outer_waters": 2, "hydrogen_bonds_taken_from_them": 3, "ωB97M-V_charge_on_them_e": 0.05, "ωB97M-V_chemical_potential_less_that_with_no_outer_waters_kJ_per_mol": 14.0}, {"hydrogen_bonds_given_to_the_outer_waters": 2, "hydrogen_bonds_taken_from_them": 3, "ωB97M-V_charge_on_them_e": 0.04, "ωB97M-V_chemical_potential_less_that_with_no_outer_waters_kJ_per_mol": 11.1}]}, {"species": "[WO(HO₂)(O₂)₂(H₂O)]⁻", "spin": "singlet", "coordination_number": 7, "shape": "distorted pentagonal bipyramidal", "opposite_each_other": ["H₂O and O", "O of O₂ and O of O₂"], "bonds_to_the_centre": [{"donor": "O of O₂", "B3LYP-D4_lengths_Å": [1.955, 1.961, 1.969, 1.972], "ωB97M-V_bond_orders": [0.7, 0.67, 0.67, 0.66]}, {"donor": "O of HO₂", "B3LYP-D4_lengths_Å": [2.004], "ωB97M-V_bond_orders": [0.61]}, {"donor": "O", "B3LYP-D4_lengths_Å": [1.721], "ωB97M-V_bond_orders": [1.73]}, {"donor": "H₂O", "B3LYP-D4_lengths_Å": [2.471], "ωB97M-V_bond_orders": [0.15]}], "ωB97M-V_charges_e": {"W": 2.04, "O₂, on average": -0.97, "HO₂": -0.52, "O": -0.68, "H₂O": 0.1}, "the_ligands'_movable_protons_are_on": {"O": 1}, "most_positive_proton": {"on": "O", "ωB97M-V_charge_e": 0.427, "B3LYP-D4_bond_length_Å": 0.971}, "ωB97M-V_levels_eV": {"highest filled": -9.607, "lowest empty": 0.929}, "ωB97M-V_dipole_D": 7.79, "ωB97M-V_SMD_solvation_energy_kJ_per_mol": -301.9, "CCSD_T1_diagnostic": 0.0211, "B3LYP-D4_zero_point_energy_kJ_per_mol": 146.3, "symmetry_number": 1, "searched": {"relaxations by the learned potential": 1320, "constitutions ranked by DFT": 145, "forms that DFT began to relax": 32}, "other_forms": [{"form": "[WO(H₂O₂)(O₂)₂(OH)]⁻", "spin": "singlet", "shape": "pentagonal bipyramidal", "donors": {"O of O₂": 4, "OH of H₂O₂": 1, "OH": 1, "O": 1}, "the_ligands'_movable_protons_are_on": {"O": 1, "O, bound to the centre": 1}, "free_energy_above_it_with_no_outer_waters_kJ_per_mol": {"ωB97M-V": 2.4, "PBE0-D3(BJ)": -0.4, "r²SCAN-D4": 5.5, "LC-ωPBE-D3(BJ)": -0.9}}, {"form": "[WO(HO₂)(O₂)₂]⁻", "spin": "singlet", "shape": "pentagonal pyramidal", "donors": {"O of O₂": 4, "O of HO₂": 1, "O": 1}, "the_ligands'_movable_protons_are_on": {"O": 1}, "free_energy_above_it_with_no_outer_waters_kJ_per_mol": {"ωB97M-V": 0.8, "PBE0-D3(BJ)": -8.2, "r²SCAN-D4": -0.3, "LC-ωPBE-D3(BJ)": -4.9}}], "B3LYP-D4_harmonic_wavenumbers_cm⁻¹": "111i 68 143 149 174 175 192 222 225 231 251 258 286 302 429 520 533 540 552 563 609 894 909 946 957 1348 1580 3714 3754 3829", "B3LYP-D4_atoms_Å": "W 0.000 0.000 0.000; O -0.368 -0.085 1.924; O -1.432 -0.739 1.131; O -2.141 -1.086 -1.602; O -0.698 -1.072 -1.542; O 1.896 0.336 0.339; O 1.674 -0.164 -1.030; O -0.603 1.554 -0.426; O 0.830 -2.251 0.594; H 0.108 -2.834 0.876; H -2.355 -1.967 -1.243; H 1.244 -2.706 -0.157", "forms_compared_with_outer_waters": {"about": "Each is from its own search, and as DFT left it. Their free energies are by ωB97M-V and the learned potential's vibrations, and are unsure by about 10 kJ/mol. ", "forms": [{"form": "[WO(HO₂)(O₂)₂(H₂O)]⁻", "spin": "singlet", "shape": "pentagonal bipyramidal", "donors": {"O of O₂": 4, "O of HO₂": 1, "O": 1, "H₂O": 1}, "the_ligands'_movable_protons_are_on": {"O": 1}, "free_energy_kJ_per_mol": 0}, {"form": "[WO(H₂O₂)(O₂)₂(OH)]⁻", "spin": "singlet", "shape": "pentagonal bipyramidal", "donors": {"O of O₂": 4, "OH of H₂O₂": 1, "OH": 1, "O": 1}, "the_ligands'_movable_protons_are_on": {"O": 1, "O, bound to the centre": 1}, "free_energy_kJ_per_mol": 8}]}, "its_clusters_with_outer_waters": [{"hydrogen_bonds_given_to_the_outer_waters": 3, "hydrogen_bonds_taken_from_them": 7, "ωB97M-V_charge_on_them_e": -0.14, "B3LYP-D4_bonds_to_the_centre_Å": {"O of O₂": [1.959, 1.965, 1.975, 1.978], "O of HO₂": [2.011], "O": [1.718], "H₂O": [2.406]}, "ωB97M-V_chemical_potential_less_that_with_no_outer_waters_kJ_per_mol": 13.5}], "the_first_cluster's_B3LYP-D4_atoms_Å": "W 0.000 0.000 0.000; O -0.196 0.086 1.953; O -1.488 -0.166 1.293; O -2.551 -0.773 -1.272; O -1.131 -0.765 -1.477; O 1.941 -0.225 0.151; O 1.454 -0.644 -1.171; O -0.108 1.663 -0.417; O 0.011 -2.349 0.523; H 0.282 -2.533 1.457; H -2.697 -1.689 -0.884; H 0.535 -2.948 -0.070; O -3.801 1.542 -0.201; H -3.297 0.739 -0.440; H -4.094 1.906 -1.068; O 1.140 -4.028 -1.278; H 0.777 -4.919 -1.159; H 0.641 -3.639 -2.044; O -1.640 -3.441 4.273; H -2.248 -3.005 3.622; H -1.731 -4.392 4.106; O 3.735 -3.944 -0.148; H 3.551 -3.338 0.605; H 2.887 -3.972 -0.636; O -0.318 -2.752 -3.179; H -0.660 -2.031 -2.598; H -1.103 -3.257 -3.440; O 3.139 -2.093 1.865; H 2.732 -1.450 1.246; H 2.389 -2.357 2.435; O -2.533 -3.143 -0.097; H -1.587 -2.992 0.151; H -2.545 -3.941 -0.647; O -3.161 -2.098 2.437; H -3.192 -2.663 1.640; H -2.561 -1.376 2.152; O 0.618 -2.349 3.167; H 0.328 -1.425 3.028; H -0.139 -2.794 3.625; O -2.427 3.261 1.444; H -2.916 2.647 0.844; H -3.103 3.604 2.046; O -3.527 0.003 -3.747; H -3.215 -0.383 -2.897; H -4.185 -0.624 -4.083; O -4.529 2.378 -2.765; H -5.490 2.404 -2.887; H -4.239 1.536 -3.195"}], "notes_on_the_results": {"doubts": ["[WO(HO₂)(O₂)₂(H₂O)]⁻: It has an imaginary wavenumber of 111i cm⁻¹, which was counted as real, so it may not be a minimum."]}, "run_times": ["a search by a learned potential (OrbMol-v2, with a cheap continuum), with single points by B3LYP-D4 in C-PCM water in PySCF, 3 runs (3 to 17 atoms): 18 to 183 s each on 8 vCPUs (AMD EPYC, Intel Xeon).", "relaxation of the likeliest forms by B3LYP-D4 in C-PCM water, in PySCF, 13 runs (9 to 15 atoms): 70 to 617 s each on 8 vCPUs (AMD EPYC, Intel Xeon).", "a search by a learned potential (OrbMol-v2, with a cheap continuum), with single points and forces by B3LYP-D4 in C-PCM water in PySCF, 2 runs (17 atoms): 319 to 335 s each on 8 vCPUs (AMD EPYC).", "a search by a learned potential (OrbMol-v2, with a cheap continuum and a closed-shell stand-in for the centre), with single points by B3LYP-D4 in C-PCM water in PySCF (17 atoms): 135 s on 8 vCPUs (Intel Xeon).", "a search by a learned potential (OrbMol-v2, with a cheap continuum and a closed-shell stand-in for the centre), with single points and forces by B3LYP-D4 in C-PCM water in PySCF, 2 runs (17 atoms): 278 to 677 s each on 8 vCPUs (AMD EPYC).", "relaxation of the likeliest forms by B3LYP-D4 in C-PCM water, in PySCF, 2 runs (3 to 4 atoms): 17 to 22 s each on 4 vCPUs (AMD EPYC).", "vibrations by B3LYP-D4 in C-PCM water, in PySCF, 5 runs (3 to 11 atoms): 5 to 376 s each on 4 vCPUs (AMD EPYC).", "def2-TZVPD single points in PySCF, in four functionals in SMD water, and in ωB97M-V also in C-PCM and a vacuum, 23 runs (3 to 15 atoms): 11 to 751 s each on 4 vCPUs (AMD EPYC, Intel Xeon).", "a search of outer waters by a learned potential (OrbMol-v2, with a cheap continuum), 6 runs (40 to 48 atoms): 629 to 1,135 s each on 32 vCPUs (AMD EPYC).", "relaxation with outer waters by B3LYP-D4 in C-PCM water, in PySCF, 9 runs (40 to 48 atoms): 251 to 1,366 s each on 16 vCPUs (AMD EPYC, Intel Xeon).", "a search of outer waters by a learned potential (OrbMol-v2, with a cheap continuum), with a closed-shell stand-in for the centre, 3 runs (47 to 48 atoms): 613 to 1,021 s each on 32 vCPUs (AMD EPYC, Intel Xeon).", "vibrations with outer waters by B3LYP-D4 in C-PCM water, in PySCF, 7 runs (40 to 48 atoms): 796 to 2,615 s each on 32 vCPUs (AMD EPYC, Intel Xeon).", "def2-TZVPD single points in PySCF, in three functionals in SMD water, 3 runs (47 to 48 atoms): 1,052 to 1,291 s each on 16 vCPUs (AMD EPYC).", "def2-TZVPD single points in PySCF, in three functionals in SMD water, 3 runs (40 atoms): 822 to 1,223 s each on 8 vCPUs (AMD EPYC).", "a search by a learned potential (OrbMol-v2, with a cheap continuum), with single points by B3LYP-D4 in C-PCM water in PySCF (18 atoms): 150 s on 16 vCPUs (AMD EPYC).", "a search by a learned potential (OrbMol-v2, with a cheap continuum), with single points and forces by B3LYP-D4 in C-PCM water in PySCF, 2 runs (18 atoms): 325 to 446 s each on 16 vCPUs (AMD EPYC, Intel Xeon).", "a search by a learned potential (OrbMol-v2, with a cheap continuum and a closed-shell stand-in for the centre), with single points by B3LYP-D4 in C-PCM water in PySCF (18 atoms): 155 s on 16 vCPUs (AMD EPYC).", "a search by a learned potential (OrbMol-v2, with a cheap continuum and a closed-shell stand-in for the centre), with single points and forces by B3LYP-D4 in C-PCM water in PySCF, 2 runs (18 atoms): 267 to 749 s each on 16 vCPUs (AMD EPYC, Intel Xeon).", "vibrations by B3LYP-D4 in C-PCM water, in PySCF, 2 runs (12 atoms): 152 to 154 s each on 16 vCPUs (AMD EPYC)."]}